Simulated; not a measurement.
{"subject": "Diffusion of one Mo adatom on monolayer 1T-SnS₂", "series": ["Adatoms on monolayer 1T-SnS₂, in which the adatom changes", "Mo adatoms on free-standing monolayers, in which the monolayer changes"], "substrate": "The cell has Sn₁₆S₃₂ and one adatom, in 14.62 × 14.62 Å at 60°, and is 18.4 Å high. The sheet is free-standing, with no atom held, and its unstrained r²SCAN+rVV10 lattice constant is 3.655 Å. The clean slab was relaxed in each semilocal method, also from one random shake, which found nothing lower by over 0.02 eV.", "method": {"r²SCAN+rVV10": "Plane-wave PAW in the DFT code, with a cutoff of 450 eV (the middle of a smooth one), 2 × 2 k-points centred on Γ, Gaussian smearing of 0.01 eV extrapolated to zero, and a dipole correction. Spin is collinear, with a free moment. Each site and saddle is converged to 0.03 eV/Å on DFT's own forces, and each saddle's DFT curvature along its path is negative or nearly zero, unless a doubt says otherwise. Forces had an SCF tolerance of 1e-6 eV an atom, which is looser than the default. Each energy had the default, and the program's search for lower electronic states. Its search took in a site that another search had found, and that proved lower in this method.", "rev-vdW-DF2": "Converged in the same way at its own lattice constant (+0.8%), with a cutoff of 420 eV. It had a search of its own, from r²SCAN+rVV10's paths. Its search took in a site that another search had found, and that proved lower in this method.", "PBEsol": "Converged in the same way at its own lattice constant (-0.3%), with a cutoff of 420 eV. Its points began at r²SCAN+rVV10's, and it had no search of its own for other sites or paths.", "HSE06+D3(BJ)": "Single points on r²SCAN+rVV10's structures, at 420 eV, with the search for lower electronic states. D3 has its published weights, under which its coefficients can jump along a path, so the barriers are HSE06's without it. Only each route's highest saddle was repeated.", "search": "The learned potential PET-MAD-S v1.6.0 and then PET-OMat-S v1.0.0, corrected to this case's 56 r²SCAN+rVV10 points, proposed the structures. From 8 unlike places it found 4 sites and traced 4 paths between sites. Exchange with the surface's atoms isn't covered. Every energy here is DFT's, but which sites a saddle joins, and the stability of each point in other directions, rest on that corrected potential.", "left_out": "The energies have no zero-point or thermal part, and no spin–orbit coupling. The cell is neutral, and the surface has no defects but those named."}, "known_errors": ["Against 87 measured barriers on flat faces, mostly of metals, r²SCAN+rVV10's median error is 26% (0.08 eV), more often too high than too low, which misses our mark of 20%. Between cases that share an adatom or a substrate and differ by over 0.1 eV, it has the right order in 169 of 186 pairs, with a mean error of 47% of the mean difference. The measurements have errors too, and those of different laboratories sometimes differ severalfold. Only 9 of them aren't on metals (Ge(001), Si(001), TiO2(110), graphene), and there the median error is 31% (0.09 eV), or 26% in PBEsol.", "Against 26 measured adsorption energies of metal atoms, nearly all on metals, r²SCAN+rVV10's median error is 26% (0.53 eV; always guessing the measured median gives 15%), and it binds too strongly in 21. That misses our mark of 10%.", "A harder search from other starts, begun on another potential, was made for 10 random cases of this sort. It changed 1 of 8 barriers by over 0.03 eV (+0.03 eV), and 1 more had a value in only one of the searches. Rearranged structures are only met by chance, and it met one over 0.1 eV below the usual search's lowest in none of those cases. In one its lowest site was 0.4 eV (15%) higher.", "In 5 random cases on sheets, a wider cell changed barriers by a mean of 0.01 eV (2% of their mean size) and at most 0.02 eV, and adsorption energies by a mean of 0.03 eV (1% of their mean size) and at most 0.08 eV. In 1 case the larger cell gave no barrier."], "meanings": "An adsorption energy is from the clean slab and the free atom, and is negative where the atom binds. A barrier for hopping is the highest saddle on the lowest route that was found from the adatom's lowest site to a copy of it, less that site's energy. A structure counts as rearranged, and not as a site, if an atom of the slab has left its place, or if the adatom lies over 2 Å below where it would touch the slab from above (by covalent radii).", "doubts": ["Some of these results are doubtful; see the notes after them."], "energies_eV": {"adsorption energy": {"r²SCAN+rVV10": -4.35, "rev-vdW-DF2": -5.646, "PBEsol": -5.82, "HSE06+D3(BJ)": -4.324}}, "not_found": ["The barrier for hopping in the easiest direction isn't given, as the searches disagree on the route. r²SCAN+rVV10's has its top at 1.60 eV, and at 1.79 in rev-vdW-DF2, whose own search found another at 1.36. Which of them is right wasn't settled."], "agreement_between_methods": ["The adsorption energy spans 1.496 eV among these 4 methods, or 30% of their mean size.", "They agree on the sign of each energy that more than one of them gives."], "sites_and_saddles_in_r²SCAN+rVV10": {"lowest site": {"nearest_neighbours_A": "3 S at 2.26, 3 Sn at 2.79", "height_over_the_clean_slab's_outermost_atom_A": -0.12, "most_displaced_atom_of_the_slab": "S, by 0.97 Å, with its neighbours 1 Sn at 2.64, 2 Sn at 2.65 Å", "adatom's_Hirshfeld_moment_muB": 0.0, "highest_filled_and_lowest_empty_level_at_the_sampled_k_points_from_the_vacuum_eV": {"r²SCAN+rVV10": [-6.71, -5.35], "HSE06+D3(BJ)": [-6.95, -5.17]}, "atoms_around_the_adatom_A": "Mo 0.00 0.00 0.00; S 1.91 -1.10 0.49; S 0.00 2.20 0.49; S -1.91 -1.10 0.49; Sn 1.69 0.98 -1.99; Sn -1.69 0.98 -1.99; Sn 0.00 -1.95 -1.99; S 0.00 0.00 -3.78; S 0.00 -4.10 -0.01; S -3.55 2.05 -0.01; S 3.55 2.05 -0.01"}, "saddle of the hop, whose barrier isn't given": {"energy_over_the_lowest_site_eV": 1.602, "nearest_neighbours_A": "1 S at 2.33, 1 S at 2.41, 1 Sn at 2.62, 1 S at 2.65, 1 S at 2.71, 1 Sn at 2.92", "height_over_the_clean_slab's_outermost_atom_A": 0.01, "most_displaced_atom_of_the_slab": "Sn, by 1.04 Å, with its neighbours 1 S at 2.44, 1 S at 2.46, 1 S at 2.47, 1 Mo at 2.62 Å", "adatom's_Bader_charge_e": 1.02, "adatom's_Hirshfeld_moment_muB": 1.77, "cell's_moment_muB": 2.0, "highest_filled_and_lowest_empty_level_at_the_sampled_k_points_from_the_vacuum_eV": {"r²SCAN+rVV10": [-5.63, -5.18], "HSE06+D3(BJ)": [-5.92, -4.97]}, "adatom's_rough_share_of_the_motion_along_the_path": 0.72, "atoms_around_the_adatom_A": "Mo 0.00 0.00 0.00; S -2.23 -0.03 0.68; S 2.40 0.19 -0.08; Sn 0.23 -0.74 -2.50; S 0.20 -2.64 0.01; S 0.38 2.68 0.14; Sn -1.52 2.03 -1.44; Sn 2.16 2.23 -1.62; S 0.51 1.47 -3.50; Sn -3.52 -0.92 -1.26; S -1.81 -2.00 -3.05"}, "other site 1": {"energy_over_the_lowest_site_eV": 0.569, "nearest_neighbours_A": "1 S at 2.30, 2 S at 2.32, 1 Sn at 2.62", "height_over_the_clean_slab's_outermost_atom_A": 0.39, "most_displaced_atom_of_the_slab": "Sn, by 0.76 Å", "adatom's_Bader_charge_e": 1.09, "adatom's_Hirshfeld_moment_muB": 1.98, "cell's_moment_muB": 3.0, "atoms_around_the_adatom_A": "Mo 0.00 0.00 0.00; S 0.00 -2.29 -0.22; S 2.04 1.09 -0.19; S -2.04 1.09 -0.19; Sn 0.00 -0.03 -2.62; Sn -1.85 3.16 -1.85; Sn 1.86 3.16 -1.85; S 0.00 2.23 -3.50; Sn -3.71 -0.05 -1.86; Sn 3.72 -0.05 -1.86; Sn -1.85 -3.25 -1.85; Sn 1.85 -3.25 -1.85; S -1.96 -1.17 -3.49; S 0.00 4.15 -0.38; S 1.97 -1.17 -3.49"}}, "in_the_other_searches": {"rev-vdW-DF2": {"lowest site": {"nearest_neighbours_A": "3 S at 2.26, 3 Sn at 2.81", "size_of_the_adatom's_moment_muB": 0.0}, "saddle of the easiest hop": {"nearest_neighbours_A": "1 S at 2.14, 1 S at 2.44, 1 S at 2.47, 1 Sn at 2.74", "size_of_the_adatom's_moment_muB": 0.0}}}, "clean_surface": {"band_edges_on_a_Γ_centred_3x3_mesh_from_the_vacuum_eV": {"r²SCAN+rVV10": [-7.12, -5.16], "HSE06+D3(BJ)": [-7.41, -4.94]}, "the_same_at_the_k_points_of_the_adatom's_runs,_which_can_miss_the_edges": {"r²SCAN+rVV10": [-7.12, -5.16], "HSE06+D3(BJ)": [-7.41, -4.94]}}, "free_atom": {"moment_muB": {"r²SCAN+rVV10": 6.0, "rev-vdW-DF2": 6.0, "PBEsol": 6.0, "HSE06+D3(BJ)": 6.0}}, "notes_on_the_results": {"doubts": ["In r²SCAN+rVV10 the other site 1 has partly filled or nearly touching levels, so the energy and moment there may depend on the cell and the k-mesh, and no polaron was sought.", "In r²SCAN+rVV10, PBEsol and HSE06+D3(BJ) the spin differs between a site and its saddle. The barrier assumes that it changes freely, and a crossing of the two states elsewhere on the path could lie higher."]}, "run_times": ["r²SCAN+rVV10 scan of a sheet's lattice constant in the DFT code (3 atoms): 14 s on 8 vCPUs (AMD EPYC).", "r²SCAN+rVV10 relaxation of a clean slab (48 atoms): 58 s on 16 vCPUs (AMD EPYC).", "search for sites and paths on the learned potential PET-MAD-S v1.6.0 (49 atoms): 154 s on 8 vCPUs (AMD EPYC).", "r²SCAN+rVV10 single points that steer the search in the DFT code, 7 runs (49 atoms): 99 to 476 s each on 16 vCPUs (AMD EPYC, AMD EPYC 9755, Intel Xeon).", "search for sites and paths on the learned potential PET-OMat-S v1.0.0, corrected to the DFT points so far, 14 runs (49 atoms): 105 to 490 s each on 8 vCPUs (AMD EPYC, Intel Xeon).", "r²SCAN+rVV10 points that settle a minimum, and its search for lower states, in the DFT code (49 atoms): 516 s on 16 vCPUs (AMD EPYC 9755).", "r²SCAN+rVV10 points that settle a saddle, and its search for lower states, in the DFT code, 2 runs (49 atoms): 1,018 to 3,065 s each on 16 vCPUs (AMD EPYC, Intel Xeon).", "r²SCAN+rVV10 single point of a clean slab, with the search for lower states, in the DFT code (48 atoms): 44 s on 16 vCPUs (AMD EPYC).", "r²SCAN+rVV10 states of a free atom in the DFT code (1 atoms): 25 s on 8 vCPUs (AMD EPYC).", "r²SCAN+rVV10 single point of a clean slab, for its band edges, in the DFT code (48 atoms): 8 s on one H200.", "rev-vdW-DF2 scan of a sheet's lattice constant in the DFT code (3 atoms): 21 s on 8 vCPUs (AMD EPYC).", "rev-vdW-DF2 relaxation of a clean slab, 2 runs (48 atoms): 14 to 67 s each on 16 vCPUs (AMD EPYC).", "rev-vdW-DF2 single point of a clean slab, with the search for lower states, in the DFT code (48 atoms): 38 s on 16 vCPUs (AMD EPYC).", "rev-vdW-DF2 states of a free atom in the DFT code (1 atoms): 18 s on 8 vCPUs (AMD EPYC).", "rev-vdW-DF2 points that settle a minimum, and its search for lower states, in the DFT code (49 atoms): 651 s on 16 vCPUs (Intel Xeon).", "rev-vdW-DF2 points that settle a saddle, and its search for lower states, in the DFT code (49 atoms): 727 s on 16 vCPUs (Intel Xeon).", "PBEsol scan of a sheet's lattice constant in the DFT code (3 atoms): 15 s on 8 vCPUs (AMD EPYC).", "PBEsol relaxation of a clean slab, 2 runs (48 atoms): 8 to 37 s each on 16 vCPUs (AMD EPYC).", "PBEsol single point of a clean slab, with the search for lower states, in the DFT code (48 atoms): 32 s on 16 vCPUs (AMD EPYC).", "PBEsol states of a free atom in the DFT code (1 atoms): 10 s on 8 vCPUs (AMD EPYC).", "PBEsol points that settle a minimum, and its search for lower states, in the DFT code, 2 runs (49 atoms): 109 to 337 s each on 16 vCPUs (Intel Xeon).", "PBEsol points that settle a saddle, and its search for lower states, in the DFT code, 2 runs (49 atoms): 186 to 223 s each on 16 vCPUs (AMD EPYC).", "PBEsol single points that steer the search in the DFT code, 4 runs (49 atoms): 48 to 118 s each on 16 vCPUs (AMD EPYC 9755, Intel Xeon, Intel Xeon 6975P-C, Intel Xeon Platinum 8488C).", "HSE06+D3(BJ) single point of a clean slab, with the search for lower states, in the DFT code (48 atoms): 22 s on one H200.", "HSE06+D3(BJ) states of a free atom in the DFT code (1 atoms): 21 s on 8 vCPUs (AMD EPYC).", "HSE06+D3(BJ) single point of a clean slab, for its band edges, in the DFT code (48 atoms): 8 s on one H200.", "HSE06+D3(BJ) single points, with the search for lower states, in the DFT code, 2 runs (49 atoms): 42 to 57 s each on one H100.", "r²SCAN+rVV10 points that settle a minimum, and its search for lower states, in the DFT code, 2 runs (49 atoms): 26 to 35 s each on one H100.", "rev-vdW-DF2 points that settle a minimum, and its search for lower states, in the DFT code, 3 runs (49 atoms): 21 to 37 s each on one H100.", "r²SCAN+rVV10 single points that steer the search in the DFT code (49 atoms): 14 s on one H100.", "r²SCAN+rVV10 points that settle a saddle, and its search for lower states, in the DFT code (49 atoms): 54 s on one H100.", "r²SCAN+rVV10 single points for the adatom's vibrations in the DFT code, 2 runs (49 atoms): 22 to 25 s each on one H100.", "rev-vdW-DF2 points that settle a saddle, and its search for lower states, in the DFT code, 5 runs (49 atoms): 29 to 55 s each on one H100.", "rev-vdW-DF2 single points that steer the search in the DFT code, 5 runs (49 atoms): 10 to 18 s each on one H100.", "PBEsol points that settle a minimum, and its search for lower states, in the DFT code (49 atoms): 22 s on one H100.", "PBEsol points that settle a saddle, and its search for lower states, in the DFT code (49 atoms): 41 s on one H100."]}